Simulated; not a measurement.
{"formula": "LiI", "space_group": "Fm-3m", "property": "relaxed structure and ground state", "method": {"name": "r²SCANh", "program": "dft", "in_general": "The crystal is relaxed with density functional theory in a plane-wave PAW code, using r²SCANh, a hybrid of r²SCAN with a tenth of exact exchange, with spin. DFT starts from a learned potential's guess (PET-MAD or PET-OMat) where that lies near the starting structure, and from the starting structure too where the guess goes far. A few collinear magnetic orders are tried wherever a moment survives, and the relaxation keeps the starting symmetry unless such an order lowers it. All this is at 0 K, for perfectly ordered crystals, without zero-point energy, spin–orbit coupling, a Hubbard U or long-range dispersion forces. Here r²SCAN relaxes each crystal first and searches its magnetic orders. r²SCANh then relaxes it again on a coarser k-mesh, and its energy is corrected to the usual mesh by the change that r²SCAN shows between the two. That leaves an error of about 2 meV per atom in an insulator, and up to 20 in a metal. Where both functionals give a crystal no moments and a gap of over 0.15 eV, and r²SCAN shows that the coarser mesh displaces its structure, that is corrected in the same way.", "caveats": ["Spin–orbit coupling, which is left out, may narrow this gap. In our tests on 207 iodides, pooled over methods from PBE and r²SCAN to hybrids and G₀W₀, it took 0.2 eV off the gap in the median, and up to 0.5."]}, "structure": {"cell": {"a": 6.019}, "sites": [["Li", "4a", 0, 0, 0], ["I", "4b", 0.5, 0.5, 0.5]], "relaxed_in": "r²SCANh", "starting_structure": "a measured one from the Crystallography Open Database", "before_relaxation": {"space_group": "Fm-3m", "cell": {"a": 6}, "sites": [["Li", "4a", 0, 0, 0], ["I", "4b", 0.5, 0.5, 0.5]]}}, "values": {"volume_Å3_per_atom": 27.26, "density_g_per_cm3": 4.08, "formation_energy_eV_per_atom": -1.403, "band_gap_eV": 5.57, "least_direct_gap_eV": 5.67, "magnetic_order": "none"}, "measured": ["Measured at an unlisted temperature: a = 6.000 Å (Wyckoff, Crystal Structures, volume 1, 1963; COD 9008669). The relaxed volume is 0.9% larger."], "notes_on_the_results": {"notes": ["Relaxed LiI: space group Fm-3m, 2 atoms in the primitive cell, 27.26 Å³ per atom, 4.08 g/cm³", "Neighbours: Li has 6 I at 3.01 Å [LiI₆ octahedron]. I has 6 Li at 3.01 Å.", "Formation energy: −1.403 eV per atom, from bcc Li (space group Im-3m) and solid I₂ (space group Cmce).", "Magnetism: no moments.", "r²SCAN had relaxed the crystal to 27.26 Å³ per atom.", "Band gap (r²SCANh): 5.57 eV, indirect, from a point near k = (0.17, 0.17, 0) to X. The least direct gap is 5.67 eV, at Γ. Spin–orbit coupling, which is left out, may narrow this gap. In our tests on 207 iodides, pooled over methods from PBE and r²SCAN to hybrids and G₀W₀, it took 0.2 eV off the gap in the median, and up to 0.5. On this structure r²SCAN's gap is 5.00 eV, and its least direct gap is 5.13 eV. Here k is in the reciprocal axes of the conventional cell."]}, "run_times": {"this_calculation": ["r²SCAN single point, 3 runs (2 atoms): from 1 s (9×9×9 k-mesh) to 8 s (6×6×6 k-mesh, spin-polarised) on 4 vCPUs (Intel Xeon), summing to 10 s.", "r²SCAN relaxation (2 atoms, 6×6×6 k-mesh, 3 steps): 2 s on 4 vCPUs (Intel Xeon).", "r²SCANh relaxation (2 atoms, 4×4×4 k-mesh, 2 steps): 3 s on 16 vCPUs (AMD EPYC).", "r²SCAN single point with band energies, 2 runs (2 atoms, 6×6×6 k-mesh): 1 s (bands at 15 k-points) and 2 s (bands at 47 k-points) on 4 vCPUs (Intel Xeon).", "r²SCANh single point with band energies (2 atoms, 5×5×5 k-mesh, bands at 3 k-points): 10 s on 16 vCPUs (AMD EPYC).", "Together these used 4.5 vCPU-minutes."]}}